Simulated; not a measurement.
{"material": "amorphous Si₅₄Sr₄₀Al₆ oxide", "family": "silicate glasses and oxynitrides", "design": {"base": "Si", "second": "Sr", "second_percent": 40, "third": "Al", "third_percent": 6, "fourth": null, "fourth_percent": 0, "nitrogen": 0}, "nominal_atomic_percent": {"Al": 2.33, "O": 61.09, "Si": 21.01, "Sr": 15.56}, "method": "One cell of this glass, which learned potentials quenched from the melt and DFT then relaxed. One cell's values scatter about the glass's. Springs kept the hot anions from pairing. So fast a quench leaves more disorder than a real glass has, and the composition may really crystallise or unmix. VASP then calculated the cells in r²SCAN+rVV10 at one k-point, without spin. A cell counts as relaxed if no force is over 0.15 eV/Å. A learned potential proposes how the ions follow a strain or a field, and directions in which it slides are pinned. That can leave one cell's modulus a fifth too high. The moduli are Voigt's averages, an upper bound. Neighbours are counted within 1.32 times the cation's usual distance to its three nearest anions, and their means are over the cations. The mean bond length averages each kind of bond's median. The formation energy is from the elements' crystals and molecules, whose runs had their own cutoff and k-meshes, with no correction. The electrons' responses are plain r²SCAN's. The spectrum is of independent electrons on a finer mesh, with the empty bands raised by HSE06's shift. Tauc's line is fitted where α is 30,000 to 200,000 per cm, and no gap is given where it ends well below the cells' lowest transitions. The index is at 633 nm, from ε∞ in a finite field, with that spectrum's dispersion.", "check_against_measurements": {"summary": "Against measurements on dense films and bulk glasses of oxides and oxynitrides, this method's mean error, and its root-mean-square error in a change, were: density 1% low and 5% (45 cases); Young's modulus 18% low and 21% (29 cases); index 1% high and 3% (34 cases); dielectric constant κ 3% low and 37% (76 cases); Tauc gap 13% low and 23% (31 cases, and 1 with no value). Over amorphous materials of all sorts, they were 1% high and 2% for 50 bond lengths, and 1% high and 13% for 53 coordination numbers. No formation energy or thermal conductivity was compared.", "properties": {"density": {"bar": "met", "least_change_taken_as_resolved": "12%"}, "Young's modulus": {"bar": "missed, with an error in a change of 21% (23% among films), against a bar of 11% and 64% for predicting no change", "least_change_taken_as_resolved": "26%"}, "refractive index": {"bar": "missed, with an error in a change of 4.1% among films, against a bar of 3.5% and 19% for predicting no change", "least_change_taken_as_resolved": "7%"}, "dielectric constant κ": {"bar": "missed, with an error in a change of 37% (45% among films), against a bar of 15% and 90% for predicting no change", "least_change_taken_as_resolved": "57%"}, "Tauc gap": {"bar": "missed, with an error in a change of 23%, against a bar of 9% and 39% for predicting no change", "least_change_taken_as_resolved": "26%"}, "mean bond length": {"bar": "missed, with an error in a change of 2.7% among films, against a bar of 2% and 22% for predicting no change", "least_change_taken_as_resolved": "4%"}, "mean coordination number": {"bar": "missed, with an error in a change of 13% (15% among films), against a bar of 10% and 69% for predicting no change", "least_change_taken_as_resolved": "17%"}}}, "atoms_in_the_cell": {"Al": 2, "O": 61, "Si": 21, "Sr": 16}, "density_g_per_cm3": 3.354, "youngs_modulus_gpa": 65.481, "mean_coordination": 5.179, "mean_bond_length_angstrom": 2.157, "formation_energy_ev_per_atom": -3.174, "bulk_modulus_gpa": 45.332, "shear_modulus_gpa": 26.0, "failures": [], "structure_from_the_learned_potential": {"cubic_cell_side_angstrom": 11.498, "positions_angstrom": {"Al": [[5.057, 10.652, 11.106], [2.93, 9.465, 1.379]], "O": [[9.257, 4.545, 8.229], [10.966, 4.26, 10.135], [10.851, 9.11, 10.972], [2.687, 0.867, 8.791], [2.508, 9.946, 3.041], [2.963, 4.224, 2.452], [9.802, 3.93, 1.143], [10.424, 6.177, 3.223], [1.097, 3.966, 0.664], [9.478, 7.129, 7.667], [9.433, 0.879, 5.143], [2.046, 6.683, 2.96], [0.016, 6.597, 5.501], [2.98, 0.395, 4.765], [4.462, 3.75, 6.455], [5.796, 8.123, 8.36], [8.304, 6.38, 9.943], [9.017, 9.963, 1.135], [2.829, 9.343, 5.611], [1.092, 7.228, 9.773], [4.854, 2.03, 9.759], [8.286, 1.424, 0.734], [0.195, 10.927, 5.113], [10.926, 8.335, 1.996], [4.944, 10.975, 9.374], [1.733, 8.681, 0.338], [11.194, 6.04, 0.622], [7.177, 7.955, 3.207], [0.141, 10.816, 1.472], [3.34, 5.399, 4.792], [8.8, 6.949, 1.275], [6.717, 1.548, 2.792], [5.871, 9.078, 11.24], [4.19, 8.205, 1.621], [7.365, 2.672, 5.526], [0.897, 4.498, 4.042], [7.153, 5.87, 7.521], [6.592, 7.952, 5.896], [9.396, 9.652, 5.132], [9.13, 0.283, 9.76], [3.549, 3.666, 11.476], [6.114, 0.071, 0.638], [10.312, 11.174, 7.319], [3.493, 10.708, 0.336], [5.761, 4.394, 10.032], [4.946, 10.071, 4.213], [6.31, 6.796, 0.922], [2.319, 1.757, 1.469], [10.843, 1.625, 11.251], [10.437, 2.157, 8.35], [8.133, 1.112, 7.477], [4.982, 1.022, 7.305], [4.199, 7.002, 10.793], [2.459, 5.479, 7.387], [6.962, 0.067, 5.331], [8.699, 2.813, 10.137], [4.704, 6.41, 6.691], [5.969, 2.763, 0.549], [1.396, 9.795, 9.346], [7.367, 5.288, 2.738], [9.906, 4.485, 5.085]], "Si": [[4.988, 3.255, 10.802], [9.528, 0.771, 8.245], [11.086, 5.37, 4.544], [6.111, 7.114, 7.173], [6.697, 1.436, 1.203], [2.501, 3.28, 1.182], [5.121, 7.766, 0.333], [10.175, 10.949, 5.614], [7.941, 1.22, 5.808], [7.391, 6.773, 2.176], [3.378, 10.36, 4.431], [2.283, 5.232, 3.57], [8.55, 6.077, 8.411], [9.893, 3.436, 9.223], [10.588, 9.703, 1.049], [0.889, 8.705, 10.412], [11.061, 4.382, 0.314], [3.669, 5.121, 6.407], [9.31, 1.45, 10.993], [10.35, 6.836, 1.761], [4.282, 0.859, 8.749]], "Sr": [[5.898, 10.222, 6.956], [3.393, 7.555, 8.672], [6.366, 3.314, 7.84], [2.267, 6.318, 0.487], [5.004, 1.812, 4.885], [0.76, 8.521, 4.186], [8.587, 3.358, 3.414], [8.255, 8.741, 10.592], [1.471, 0.425, 10.949], [1.052, 0.713, 3.191], [1.616, 11.012, 7.154], [7.63, 4.733, 0.061], [4.805, 7.612, 4.122], [0.173, 5.965, 7.884], [8.816, 7.318, 5.287], [7.31, 10.43, 3.135]]}}, "structure_relaxed_by_dft": {"cubic_cell_side_angstrom": 11.437, "positions_angstrom": {"Al": [[5.01, 10.595, 11.048], [2.891, 9.366, 1.398]], "O": [[9.166, 4.485, 8.202], [10.884, 4.204, 10.102], [10.79, 9.075, 10.897], [2.651, 0.956, 8.777], [2.495, 9.852, 3.068], [2.986, 4.226, 2.432], [9.759, 3.859, 1.193], [10.353, 6.119, 3.231], [1.109, 3.879, 0.661], [9.448, 7.074, 7.588], [9.389, 0.884, 5.144], [1.972, 6.657, 2.893], [0.077, 6.553, 5.476], [2.98, 0.39, 4.764], [4.45, 3.766, 6.404], [5.796, 8.134, 8.314], [8.281, 6.376, 9.886], [8.96, 9.938, 1.11], [2.877, 9.301, 5.673], [1.073, 7.169, 9.705], [4.879, 2.039, 9.704], [8.236, 1.39, 0.779], [0.22, 10.88, 5.105], [10.845, 8.282, 1.985], [4.861, 10.914, 9.317], [1.702, 8.6, 0.344], [11.15, 5.963, 0.636], [7.126, 7.952, 3.147], [0.162, 10.747, 1.489], [3.302, 5.426, 4.76], [8.749, 6.87, 1.26], [6.646, 1.58, 2.806], [5.857, 9.042, 11.199], [4.154, 8.107, 1.599], [7.322, 2.675, 5.524], [0.898, 4.438, 4.005], [7.107, 5.849, 7.472], [6.577, 7.934, 5.841], [9.372, 9.589, 5.034], [9.054, 0.218, 9.738], [3.544, 3.684, 11.386], [6.025, 0.119, 0.63], [10.225, 11.052, 7.291], [3.459, 10.611, 0.36], [5.768, 4.421, 9.952], [4.938, 9.997, 4.183], [6.259, 6.72, 0.891], [2.42, 1.726, 1.491], [10.784, 1.586, 11.193], [10.373, 2.096, 8.312], [8.061, 1.078, 7.461], [4.918, 1.044, 7.247], [4.164, 7.002, 10.656], [2.458, 5.485, 7.369], [6.914, 0.069, 5.289], [8.628, 2.746, 10.1], [4.68, 6.431, 6.629], [5.962, 2.805, 0.548], [1.433, 9.732, 9.285], [7.294, 5.286, 2.793], [9.873, 4.448, 5.134]], "Si": [[4.993, 3.283, 10.727], [9.453, 0.714, 8.222], [11.043, 5.321, 4.545], [6.09, 7.11, 7.129], [6.639, 1.46, 1.215], [2.539, 3.253, 1.177], [5.089, 7.713, 0.295], [10.127, 10.879, 5.58], [7.887, 1.213, 5.795], [7.336, 6.741, 2.15], [3.376, 10.289, 4.437], [2.259, 5.226, 3.532], [8.508, 6.044, 8.354], [9.82, 3.375, 9.183], [10.53, 9.653, 1.044], [0.881, 8.647, 10.347], [11.011, 4.305, 0.34], [3.653, 5.136, 6.371], [9.246, 1.393, 10.968], [10.297, 6.772, 1.759], [4.248, 0.89, 8.707]], "Sr": [[5.742, 10.176, 6.825], [3.331, 7.648, 8.549], [6.348, 3.313, 7.789], [2.269, 6.245, 0.415], [4.969, 1.857, 4.826], [0.719, 8.486, 4.17], [8.517, 3.364, 3.439], [8.215, 8.745, 10.484], [1.485, 0.414, 10.902], [1.081, 0.708, 3.183], [1.639, 11.022, 7.123], [7.631, 4.719, 0.048], [4.813, 7.544, 4.082], [0.176, 5.876, 7.844], [8.765, 7.261, 5.223], [7.289, 10.388, 3.106]]}}, "run_times": ["melt and quench on the learned potential PET-MAD-S 1.6 (with VASP's single points, to correct its pressure), 6 runs (98 to 100 atoms): 5,431 to 6,584 s each on 4 vCPUs (AMD EPYC).", "r²SCAN+rVV10 relaxation in VASP, 6 runs (98 to 100 atoms): 281 to 1,032 s each on 16 vCPUs (AMD EPYC, Intel Xeon).", "r²SCAN response to a field in VASP, 4 runs (98 to 100 atoms): 1,357 to 2,162 s each on 16 vCPUs (AMD EPYC).", "r²SCAN+rVV10 force constants in VASP, 4 runs (98 to 100 atoms): 523 to 1,021 s each on 16 vCPUs (AMD EPYC, Intel Xeon).", "r²SCAN+rVV10 elastic constants in VASP, 6 runs (98 to 100 atoms): 513 to 1,558 s each on 16 vCPUs (AMD EPYC).", "HSE06 levels in VASP, 4 runs (98 to 100 atoms): 141 to 300 s each on 16 vCPUs (AMD EPYC, Intel Xeon).", "r²SCAN optical spectrum in VASP, 4 runs (98 to 100 atoms): 739 to 950 s each on 16 vCPUs (AMD EPYC)."]}